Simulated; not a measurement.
{"formula": "Tl2BiAuBr6", "space_group": "P1", "property": "relaxed structure and formation energy", "method": {"name": "r²SCAN+rVV10", "program": "dft"}, "notes": ["The values with spin–orbit coupling rest on a further run, with no atom moved. All the others leave it out. In our tests on four compounds of Pb, formation energies lay 0.12 eV per atom below measured enthalpies on average without the coupling, and 0.03 below with it.", "The hull is built from a list of measured and predicted phases of these elements, in the same method. Most of those were relaxed by a learned potential and then loosely by DFT, which in a few left the potential's cell as it was.", "In our tests the cohesive energies of 22 transition metals missed by 0.4 eV per atom on average, and a compound carries its elements' errors in proportion.", "Without spin–orbit coupling, which lowers free atoms of Tl, Pb, Bi and Po, the cohesive energy is too high.", "A label such as Tl1 counts that element's sites, in the structure's order.", "Our list of phases has no other structure of this formula, so none was compared.", "Without spin–orbit coupling, the gap in r²SCAN+rVV10 of a compound of Pb, Bi or Po can be far wider than the real one, as it is in PbTe and Bi₂Te₃.", "With spin–orbit coupling a gap in r²SCAN+rVV10 is usually too narrow, so it needn't be nearer the real one than the gap without."], "caution": "Some of these results are doubtful; see the notes after them.", "structure": {"cell": {"a": 7.751, "b": 7.487, "c": 7.828, "alpha": 119.29, "beta": 117.23, "gamma": 91.44}, "sites": [["Tl", "1a", 0, 0, 0], ["Tl", "1a", 0.4019, 0.3416, 0.8602], ["Bi", "1a", 0.7355, 0.1741, 0.4301], ["Au", "1a", 0.2146, 0.4779, 0.1842], ["Br", "1a", 0.068, 0.4297, 0.5008], ["Br", "1a", 0.386, 0.9798, 0.3931], ["Br", "1a", 0.5419, 0.9396, 0.9551], ["Br", "1a", 0.5661, 0.5341, 0.4535], ["Br", "1a", 0.8773, 0.4753, 0.9404], ["Br", "1a", 0.973, 0.9272, 0.5246]], "relaxed_in": "r²SCAN+rVV10", "before_relaxation": {"source": "a calculated one from the Alexandria database", "space_group": "P1", "cell": {"a": 8.058, "b": 8.139, "c": 8.188, "alpha": 119.23, "beta": 119.37, "gamma": 90.11}, "sites": [["Tl", "1a", 0, 0, 0], ["Tl", "1a", 0.3937, 0.2446, 0.802], ["Bi", "1a", 0.7328, 0.1377, 0.4047], ["Au", "1a", 0.219, 0.4323, 0.149], ["Br", "1a", 0.0626, 0.365, 0.4768], ["Br", "1a", 0.39, 0.9423, 0.3475], ["Br", "1a", 0.5552, 0.9079, 0.9416], ["Br", "1a", 0.5685, 0.4818, 0.41], ["Br", "1a", 0.8795, 0.4231, 0.9076], ["Br", "1a", 0.9569, 0.9021, 0.5027]]}}, "values": {"formation_energy_eV_per_atom": -0.709, "energy_above_hull_meV_per_atom": 57, "cohesive_energy_eV_per_atom": 2.71, "band_gap_eV": 2.58, "gap_is_direct": false, "least_direct_gap_eV": 2.64, "density_g_per_cm3": 6.44, "volume_Å3_per_atom": 33.36, "magnetic_order": "none", "formation_energy_with_spin_orbit_eV_per_atom": -0.633, "band_gap_with_spin_orbit_eV": 2.19, "least_direct_gap_with_spin_orbit_eV": 2.42, "dimensions_of_bonding": 3, "is_polar": true, "nearest_neighbours_Å": {"Au–Br": 2.42, "Bi–Br": 2.75, "Tl–Au": 3.18, "Tl–Br": 3.21}, "neighbours": {"Tl1": "1 Au at 3.18 Å and 4 Br at 3.24 to 3.42 Å [TlBr₄, with angles of 73 to 135°; 2 more Br at 3.66 to 3.76 Å]", "Tl2": "6 Br at 3.21 to 3.64 Å and 1 Au at 3.24 Å [1 more Br at 4.19 Å]", "Bi": "6 Br at 2.75 to 3.05 Å [BiBr₆ octahedron, uneven bonds, angles 76 to 100°]", "Au": "4 Br (2 at 2.42, 1 at 3.21 and 1 at 3.32 Å, the nearest two 172° apart) and 2 Tl at 3.18 and 3.24 Å [AuBr₄, all to one side, with angles of 84 to 172°]", "Br1 and Br2": "1 Bi at 2.83 to 2.87 Å, 2 Tl at 3.21 to 3.42 Å and 1 Au at 3.21 to 3.32 Å", "Br3 and Br6": "1 Bi at 2.75 to 2.76 Å and 2 Tl at 3.33 to 3.52 Å", "Br4": "1 Au at 2.42 Å, 1 Bi at 2.99 Å (Au–Br–Bi 124°) and 2 Tl at 3.64 and 3.66 Å", "Br5": "1 Au at 2.42 Å, 1 Bi at 3.05 Å (Au–Br–Bi 110°) and 1 Tl at 3.47 Å"}, "lowest_mixture_of_other_formulas": [{"formula": "Tl2BiBr5", "space_group": "Pnma", "share_of_atoms": 0.667, "formation_energy_eV_per_atom": -0.925, "structure_is_by_analogy": true}, {"formula": "TlAuBr4", "space_group": "C2/c", "share_of_atoms": 0.2, "formation_energy_eV_per_atom": -0.481, "structure_is_by_analogy": true}, {"formula": "BiBr3", "space_group": "C2/m", "share_of_atoms": 0.067, "formation_energy_eV_per_atom": -0.814, "structure_is_from": "the Materials Project"}, {"formula": "Au", "share_of_atoms": 0.067}], "energy_above_that_mixture_meV_per_atom": 57}, "notes_on_the_results": {"notes": ["DFT reaches this structure both by itself and after a learned potential has taken the relaxation's first steps. No distortion of lower symmetry was looked for, except any that an order of spins or orbitals brings, so the crystal may be unstable against one.", "The crystal's relaxation moved far from the starting structure.", "Through its 4 Br, Tl1 shares edges with 1 Tl and 1 Bi, and corners with 2 Tl (Tl–Br–Tl 91 to 100°), 2 Bi and 2 Au. Through its 6 Br, Tl2 shares edges with 1 Tl and 3 Bi, and corners with 2 Tl (Tl–Br–Tl 91 to 100°) and 4 Au. Through its 6 Br, Bi shares edges with 4 Tl, and corners with 2 Tl and 4 Au. Through its 4 Br, Au shares corners with 6 Tl and 4 Bi.", "The crystal's strongest bonds, judged by their lengths, formed layers before its relaxation, and now form a three-dimensional network. A bond that joins them, Au–Br, has shortened from 3.60 to 3.21 Å.", "The formation energy is relative to hcp Tl, rhombohedral Bi, fcc Au and solid Br₂.", "No moments survive from a start with parallel spins.", "The band gap is indirect, from a point near k = (0.4, −0.36, 0.29) to the zone-boundary point k = (0, 0.5, 0). The least direct gap lies at the zone-boundary point k = (0.5, 0.5, −0.5). Here k is in the reciprocal axes of the conventional cell."], "on_the_method": {"known_error": "On compounds with a large volume per atom in our tests, it missed measured formation enthalpies by 0.06 eV per atom and volumes by 1.7% on average. Its competing phases and elements may have used any of our builds. Put on one zero, their energies agreed within 0.13 meV per atom in nine of ten, but about one magnetic run in fifty ended in another state."}}, "run_times": {"relaxation_and_ground_state": ["The learned potential PET-MAD, first guess at the structure, which DFT may not use (10 atoms): 14 s on 4 vCPUs (AMD EPYC).", "r²SCAN+rVV10 single point, 2 runs (10 atoms, 3×3×3 k-mesh): 23 s and 33 s (spin-polarised) on 4 vCPUs (Intel Xeon).", "r²SCAN+rVV10 single point (10 atoms, 3×3×3 k-mesh, spin-polarised): 6 s on 16 vCPUs (AMD EPYC).", "r²SCAN+rVV10 relaxation, 4 runs (10 atoms): from 5 s (3×3×3 k-mesh, 2 steps) to 25 s (3×3×3 k-mesh, 9 steps) on 16 vCPUs, summing to 50 s.", "r²SCAN+rVV10 single point with band energies, 3 runs (10 atoms, 3×3×3 k-mesh): from 5 s (bands at 30 k-points) to 10 s (bands at 53 k-points) on 16 vCPUs (AMD EPYC), summing to 23 s.", "r²SCAN+rVV10+SOC single point with band energies, 2 runs (10 atoms, 3×3×3 k-mesh): 12 s (bands at 13 k-points) and 15 s (with a search for the band edges over many further k-points) on 16 vCPUs.", "Together these used 33 vCPU-minutes."]}}